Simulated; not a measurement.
{"formula": "Ga3AlO6", "space_group": "P-1", "property": "a calculation that gave no result", "of": {"calculation": "a search for hops in a learned potential", "settings": {"ion": "O", "by": "interstitial"}}, "method": {"name": "a search for hops in a learned potential, for the crystal as relaxed in r²SCAN", "program": "UPET 0.3.1, and the DFT code"}, "notes": ["The remaining notes are on the crystal's structure and ground state.", "The gap in r²SCAN is typically 20 to 30% too narrow, by our tests."], "caution": "Some of these results are doubtful; see the notes after them.", "structure": {"cell": {"a": 6.001, "b": 6.244, "c": 6.498, "alpha": 71.31, "beta": 62.51, "gamma": 76.06}, "sites": [["Ga", "2i", 0.0764, 0.3186, 0.1892], ["Ga", "2i", 0.1054, 0.1787, 0.7049], ["Ga", "2i", 0.401, 0.8149, 0.2957], ["Al", "2i", 0.4206, 0.6808, 0.8207], ["O", "2i", 0.0618, 0.6551, 0.0613], ["O", "2i", 0.1294, 0.9929, 0.248], ["O", "2i", 0.2335, 0.3286, 0.3884], ["O", "2i", 0.2851, 0.6709, 0.6145], ["O", "2i", 0.3706, 0.998, 0.7633], ["O", "2i", 0.4497, 0.352, 0.9365]], "relaxed_in": "r²SCAN", "starting_structure": "an ordered model of a disordered alloy, made by putting other elements into a structure from the Materials Project or the Crystallography Open Database and relaxing it with the learned potential PET-OMat"}, "ground_state": {"method": "r²SCAN", "program": "dft", "energy_above_hull_meV_per_atom": 3, "magnetic_order": "none"}, "notes_on_the_results": {"notes": ["No barrier is given for interstitial O, since the search in the learned potential failed to reach the saddle of a hop that may decide the barrier, and a second search, in PET-OMat, gave no sound path either. So DFT had no sound path to calculate. The search ran in the learned potential PET-MAD, in a supercell of 80 atoms that repeats every 9.4 Å, with the crystal's lattice held. The interstitial and its saddles were then relaxed again in a cell of 320 atoms (15.1 Å), whose energies are given. The potential has no notion of charge. The interstitial can rest in several forms. Form A is at (0.07, 0.42, 0.42), with 1 Ga at 1.91 Å and 1 O at 1.45 Å. Form B, which is 0.02 eV higher, is at (0.20, 0.58, 0.59), with 1 Ga at 1.90 Å and 1 O at 1.45 Å. Form C, which is 0.22 eV higher, is at (0.39, 0.57, 0.51), with 1 Ga at 1.87 Å and 1 O at 1.45 Å. Form D, which is 0.34 eV higher, is at (0.07, 0.25, 0.93), with 2 Ga at 1.88 to 1.97 Å and 1 O at 1.42 Å. Energies are counted from the interstitial's lowest form. The interstitial's lowest hops are one from form A to form C, in which 2 atoms move together, by 2.42 and 0.95 Å, with its saddle at 0.46 eV; one from form A to form C, in which 2 atoms move together, by 2.88 and 0.95 Å, at 1.23 eV; one from form B to form D, in which 2 atoms move together, by 2.32 and 0.87 Å, at 1.28 eV; one from form A to form D, in which 2 atoms move together, by 2.34 and 0.87 Å, at 1.38 eV; one from form C to form D, in which 2 atoms move together, by 3.17 and 2.28 Å, at 1.48 eV. Of 40 candidate hops, 14 were followed to a saddle. As the potential relaxes them, without DFT, the hops that it followed to a saddle cross the crystal along [1 −1 1] at 1.48 eV, which is at best an upper limit. That figure doesn't count as a value. Halfway along, and roughly relaxed by the potential in the smaller cell, 2 hops whose saddles weren't reached lie at 0.15 eV and 0.26 eV. The search broke down there, so that is no result. Their bands had their highest images at 11.43 eV and 2.64 eV when given up, which is no result either. The search was then repeated with PET-OMat as the potential. As the potential relaxes them, without DFT, the hops that it followed to a saddle cross the crystal along a at 1.01 eV, which is at best an upper limit. That figure doesn't count as a value. Halfway along, and roughly relaxed by the potential in the smaller cell, 2 hops whose saddles weren't reached lie at 0.13 eV and 0.29 eV. The search broke down there, so that is no result. Their bands had their highest images at 25.14 eV and 13.05 eV when given up, which is no result either. Every barrier, place, length and energy here, but the perfect crystal's, comes from structures that the learned potential relaxed and DFT didn't. Fixed settings of the search for hops, unless a run says otherwise: BFGS relaxes the defect's forms to 0.015 eV/Å or for 150 steps, whichever comes first. A band starts with 5 to 9 images between its ends, and has springs of 1 eV/Å² and the improved tangent. FIRE moves it to 0.3 eV/Å or for 25 steps, and then, with its top image climbing and looser limits for the others, to 0.04 eV/Å or for 80 steps. A band that passes a resting place is split there. A top image that hasn't settled is then moved on its own, by BFGS. A hop is given up if its ends relax to other places, if over 0.12 eV/Å is left on its top image, or if an atom jumps over 2.2 Å between images. In a larger cell BFGS relaxes each form and saddle to 0.01 eV/Å or for 110 steps, with a saddle kept from moving along its band. Any band still running 120 minutes into the search is stopped, and so is any relaxation at 180 minutes. Within one search, any second potential only recalculates the energies, with no atom moved, and its figures aren't given here.", "In hindsight, the atoms don't move in step in the hop whose moves are 3.17 and 2.28 Å, though they're said to move together. At the top of its path, at least one of them has under a third of the fastest one's pace, for the length of its move."]}, "run_times": {"this_calculation": ["The learned potential PET-MAD, relaxations and nudged elastic bands for an interstitial's hops (81 atoms, at least 14 paths, minima and saddles relaxed again with 321 atoms): 2.0 h on 16 vCPUs (Intel Xeon).", "The learned potential PET-OMat, relaxations and nudged elastic bands for an interstitial's hops (81 atoms, at least 16 paths, minima and saddles relaxed again with 321 atoms): 2.0 h on 16 vCPUs (AMD EPYC).", "Together these used 65 vCPU-hours."]}}